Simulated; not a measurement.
{"formula": "Ca2PdAs2", "space_group": "C2/m", "property": "Bader charges", "method": {"name": "r²SCAN, with Bader's analysis of the density", "program": "our DFT code", "known_error": "In our tests on over 100 crystals, our DFT code's and VASP's mean charges of an element differed by 0.01 e in the median, and by about 0.3 e at most, in perchlorates, where our DFT code's match a calculation with all the electrons."}, "notes": ["Sites are numbered by element in the order of the structure's list, and are given only where an element's atoms differ by 0.05 e or more.", "A Bader charge is not an oxidation state: in a salt it's usually smaller, and in an alloy it also counts how the atoms share the space.", "Our own script averages the atoms' charges, and gives any maximum of the density on a bond between two like atoms of a non-metal or metalloid to those atoms.", "Electrons between the atoms, as in an electride, count as an atom's unless the density has a maximum there."], "values": {"mean_charges_e": {"Ca": 1.42, "Pd": -0.74, "As": -1.05}, "charges_of_unlike_sites_e": {"As1": -0.87, "As2": -1.23}, "mean_basin_volumes_Å3": {"Ca": 14.2, "Pd": 24.6, "As": 29.4}}, "structure": {"cell": {"a": 10.58, "b": 4.385, "c": 10.83, "beta": 117.16}, "sites": [["Ca", "4i", 0.0904, 0, 0.3999], ["Ca", "4i", 0.2981, 0, 0.8596], ["Pd", "4i", 0.4339, 0, 0.1866], ["As", "4i", 0.0333, 0, 0.9034], ["As", "4i", 0.3734, 0, 0.3891]], "relaxed_in": "r²SCAN", "starting_structure": "a calculated one from the Alexandria database"}, "ground_state": {"method": "r²SCAN", "program": "our DFT code", "energy_above_hull_meV_per_atom": 53, "magnetic_order": "none"}, "run_times": {"this_property": ["Our DFT code, r²SCAN single point with Bader charges (10 atoms, 450 k-points): 15 s on 16 vCPUs (AMD EPYC)."]}}